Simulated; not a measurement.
{"formula": "Ba3MgPu2O9", "space_group": "P-3m1", "property": "magnetic ground state among collinear orders", "method": {"name": "r²SCAN+U (U = 1 eV on Pu)", "program": "dft", "known_error": "Our tests don't give its error for the magnetic order of a compound of Np or Pu, and it can choose the wrong order, or give one to a crystal that really has none."}, "notes": ["The moments are spins alone, and a site's is that within a sphere whose radius is about 0.4 of its atom's shortest bond.", "A label such as O2 counts that element's sites, in the structure's order.", "The values with spin–orbit coupling rest on a further run, with no atom moved and the spins started along c. All the others leave it out. A small change in an actinide's spin doesn't show that the coupling matters little.", "The moments on plutonium are the spins alone, without the orbital moment, which opposes the spin and is usually as large or larger. The real moments on plutonium, and their order, may be quite different, or they may vanish."], "caution": "Some of these results are doubtful; see the notes after them.", "structure": {"cell": {"a": 5.997, "c": 7.404}, "sites": [["Ba", "1a", 0, 0, 0], ["Ba", "2d", "1/3", "2/3", 0.3478], ["Mg", "1b", 0, 0, 0.5], ["Pu", "2d", "1/3", "2/3", 0.824], ["O", "3e", 0.5, 0, 0], ["O", "6i", 0.1672, 0.8328, 0.6658]], "relaxed_in": "r²SCAN+U (U = 1 eV on Pu)", "starting_structure": "a calculated one from the Alexandria database"}, "values": {"magnetic_order": "antiferromagnetic", "kind_of_order_is_decided_in_this_method": true, "net_moment_μB_per_formula_unit": 0.0, "site_moments_μB": {"Pu": [2.74, -2.74], "O2": [0.04, -0.04]}, "with_spin_orbit": {"sizes_of_spin_moments_μB": {"Pu": 2.54}}, "without_it_on_the_same_k_points": {"sizes_of_spin_moments_μB": {"Pu": 2.74}}, "list_of_orders": [{"order": "the ground state's order (spins opposed in all of the Pu–Pu pairs at 4.34 Å and none at 5.91 Å)", "energy_meV_per_magnetic_atom": -23}, {"order": "spins opposed in all of the Pu–Pu pairs at 4.34 Å and all at 5.91 Å", "energy_meV_per_magnetic_atom": -23}, {"order": "spins opposed in 2/3 of the Pu–Pu pairs at 4.34 Å and 1/3 at 5.91 Å", "energy_meV_per_magnetic_atom": -15.1}, {"order": "spins opposed in 2/3 of the Pu–Pu pairs at 4.34 Å and 2/3 at 5.91 Å", "energy_meV_per_magnetic_atom": -14.9}, {"order": "parallel spins", "energy_meV_per_magnetic_atom": 0}]}, "ground_state": {"method": "r²SCAN+U", "program": "dft", "energy_above_hull_meV_per_atom": 0}, "notes_on_the_results": {"notes": ["By their coarse meshes of k-points, the list's energies can be several meV off.", "Spins are opposed in all of the Pu–Pu pairs at 4.33 Å and in none at 5.92 Å. The spins form (001) layers 2.6 to 4.8 Å apart, two up and two down. The pairs that O bridges at over 140° are Pu–O–Pu at 4.33 Å (180°), all opposed.", "This is the lowest state found from nine collinear starts. The list's distances and energies, per Pu, are from rougher runs with fewer k-points, on the structure relaxed from parallel spins. With the two compared states relaxed and with the full k-points, this state lies 23 meV per Pu below parallel spins. The list leaves out further states, from −7.6 up.", "An order of the f orbitals shifts atoms by up to 0.09 Å, which is averaged out in the structure that is given.", "The electrons with a U may settle in several states, and this is the lowest that a search found in this cell. The orbitals with a U have less symmetry than the starting structure, and the atoms were free to follow. A run that starts from free atoms' orbitals, with high parallel spins, ends instead in another insulating state. That lies 8 meV per atom above the lowest state that a search of the orbitals finds, with both on a starting guess that a learned potential had relaxed and DFT hadn't."]}}